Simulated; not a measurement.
{"formula": "ThC2", "space_group": "C2/c", "property": "relaxed structure and ground state", "method": {"name": "PBEsol", "program": "dft", "in_general": "The crystal is relaxed with density functional theory in a plane-wave PAW code, using PBEsol, a GGA functional, with spin. DFT starts from a learned potential's guess (PET-MAD or PET-OMat) where that lies near the starting structure, and from the starting structure too where the guess goes far. A few collinear magnetic orders are tried wherever a moment survives, and the relaxation keeps the starting symmetry unless such an order lowers it. All this is at 0 K, for perfectly ordered crystals, without zero-point energy, spin–orbit coupling, a Hubbard U or long-range dispersion forces."}, "notes": ["Thorium has no stable isotope, so this crystal is radioactive."], "structure": {"cell": {"a": 6.649, "b": 4.22, "c": 6.648, "beta": 103.84}, "sites": [["Th", "4e", 0, 0.2009, 0.25], ["C", "8f", 0.1986, 0.3705, 0.9476]], "relaxed_in": "PBEsol", "starting_structure": "a calculated one from the Materials Project", "before_relaxation": {"space_group": "C2/c", "cell": {"a": 6.728, "b": 4.269, "c": 6.728, "beta": 103.74}, "sites": [["Th", "4e", 0, 0.2111, 0.25], ["C", "8f", 0.1994, 0.3677, 0.9469]]}}, "values": {"volume_Å3_per_atom": 15.09, "density_g_per_cm3": 9.39, "formation_energy_eV_per_atom": -0.25, "band_gap_eV": 0.0, "magnetic_order": "none"}, "notes_on_the_results": {"notes": ["Relaxed ThC₂: space group C2/c, 6 atoms in the primitive cell, 15.09 Å³ per atom, 9.39 g/cm³", "Neighbours: Th has 10 C at 2.43 to 2.91 Å and 6 Th (2 at 3.73 and 4 at 3.94 Å). C has 1 C at 1.33 Å and 5 Th at 2.43 to 2.91 Å.", "Formation energy: −0.250 eV per atom, from fcc Th (space group Fm-3m) and graphite (space group P6_3/mmc).", "Magnetism: no moments. No lower state came from starting with parallel spins.", "Band gap (PBEsol): none, so it is a metal. The density of states at the Fermi level, averaged over about 0.1 eV, is 0.38 per eV per atom."]}, "run_times": {"this_calculation": ["PBEsol single point, 5 runs (6 atoms): from 4 s (405 k-points, light settings) to 18 s (1,014 k-points) on 4 vCPUs, summing to 40 s.", "PBEsol relaxation, 2 runs (6 atoms): 9 s (486 k-points, 7 steps) and 10 s (1,014 k-points, 6 steps) on 16 vCPUs.", "PBEsol single point with band energies (6 atoms, 500 k-points, bands at 649 k-points): 13 s on 16 vCPUs (AMD EPYC).", "Together these used 11 vCPU-minutes."]}}